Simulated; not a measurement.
{"material": "amorphous Sn₆₃Ga₃₂Zn₅ oxide", "nominal_atomic_percent": {"Ga": 11.47, "O": 64.16, "Sn": 22.58, "Zn": 1.79}, "how_its_cells_were_made": "The learned potential PET-MAD-S 1.6 cooled 6 melts of about 101 atoms (starting temperature 3200 to 4300 K) at 70 to 240 K/ps, with its pressure corrected to DFT's, to 45% of their starting temperature, and then to 300 K in a few ps. VASP, in r²SCAN+rVV10 without spin, then relaxed each glass's atoms and volume at 0 K. Springs kept the hot anions from pairing. So fast a quench leaves more disorder than a real glass has, and the composition may really crystallise or unmix.", "cell": "Number 1 of 6. One cell's values scatter about the glass's.", "atoms_in_the_cell": {"Ga": 12, "O": 66, "Sn": 23, "Zn": 2}, "structure": {"method": "A learned potential's quench, last relaxed in r²SCAN+rVV10 by our DFT code.", "cubic_cell_side_angstrom": 10.811, "positions_angstrom": {"Ga": [[6.57, 6.54, 9.15], [7.33, 9.59, 7.82], [2.89, 3.34, 1.07], [8.07, 5.67, 6.2], [0.94, 7.05, 10.43], [5.7, 4.68, 2.3], [1.46, 4.06, 6.67], [2.6, 1.85, 9.03], [3.39, 9.87, 7.69], [5.5, 7.84, 6.22], [9.79, 2.11, 6.59], [3.78, 6.89, 0.53]], "O": [[6.33, 9.83, 1.41], [7.78, 3.41, 2.94], [1.96, 10.68, 8.57], [7.61, 9.49, 4.07], [7.03, 9.81, 9.7], [0.15, 4.08, 3.41], [1.3, 4.24, 0.65], [5.04, 5.31, 8.7], [1.07, 1.82, 10.1], [7.06, 5.2, 10.51], [9.86, 6.47, 6.36], [1.72, 3.51, 8.39], [10.63, 5.69, 9.54], [3.64, 2.89, 10.24], [2.1, 6.09, 4.31], [1.25, 10.08, 0.98], [5.38, 3.82, 4.01], [3.06, 3.72, 5.7], [3.87, 1.87, 7.68], [4.36, 5.1, 0.8], [8.32, 7.56, 10.04], [7.19, 5.78, 2.41], [10.81, 3.44, 5.94], [9.54, 10.19, 1.76], [7.0, 1.04, 3.36], [7.68, 0.71, 7.84], [2.81, 4.13, 2.82], [5.4, 7.48, 10.43], [0.04, 0.49, 6.69], [10.5, 9.89, 4.1], [9.87, 5.26, 1.42], [4.72, 10.42, 8.8], [10.41, 7.82, 0.75], [1.95, 6.92, 1.34], [1.91, 1.45, 4.75], [6.47, 7.84, 7.84], [2.11, 1.65, 1.8], [9.67, 2.73, 0.25], [2.69, 6.71, 9.74], [3.79, 8.16, 7.31], [4.55, 6.1, 6.15], [5.63, 1.53, 5.58], [9.63, 2.69, 8.43], [8.04, 5.8, 8.05], [3.7, 8.8, 0.96], [5.15, 8.52, 4.35], [4.51, 0.46, 3.21], [4.36, 0.5, 0.51], [9.79, 0.01, 9.93], [9.12, 9.01, 7.69], [6.05, 9.78, 6.43], [8.0, 8.01, 1.88], [8.69, 1.51, 5.18], [2.07, 9.49, 3.4], [7.06, 6.87, 5.25], [1.69, 5.9, 6.98], [3.31, 10.56, 5.94], [0.0, 7.14, 3.51], [0.41, 8.14, 8.93], [5.63, 3.04, 1.3], [7.74, 0.99, 0.54], [10.23, 1.59, 2.63], [4.85, 6.28, 3.09], [7.83, 3.9, 6.05], [1.09, 8.77, 6.3], [6.46, 2.56, 9.27]], "Sn": [[3.06, 10.54, 1.92], [8.91, 0.17, 3.64], [5.15, 9.49, 10.52], [3.46, 6.31, 7.92], [3.64, 1.79, 5.72], [7.05, 2.78, 4.67], [8.27, 1.65, 9.53], [8.36, 6.33, 0.84], [0.73, 7.01, 5.45], [3.89, 5.18, 4.49], [1.14, 5.52, 2.48], [9.51, 3.46, 2.18], [5.98, 1.08, 1.59], [0.34, 8.78, 2.35], [0.22, 3.7, 9.77], [0.04, 10.02, 8.26], [9.55, 7.08, 8.37], [5.84, 10.42, 4.56], [0.1, 0.89, 0.76], [1.35, 10.38, 5.16], [8.19, 9.5, 0.45], [5.39, 3.95, 10.2], [6.65, 7.52, 3.39]], "Zn": [[1.42, 2.65, 3.42], [5.72, 1.2, 8.0]]}}, "density": {"method": "The volume that VASP's r²SCAN+rVV10 gave after the learned potential's quench.", "known_error": "It was 4% from the measured density (root mean square) in 45 oxide glasses and dense films.", "g_per_cm3": 6.25}, "thermal_conductivity": {"method": "Calculated by the harmonic theory of Allen and Feldman, in r²SCAN+rVV10 without spin, by our plane-wave PAW DFT code. That relaxed the cell's atoms again at its volume, to 0.003 eV/Å, and found its force constants by perturbation theory, at 500 eV and Γ. They were interpolated to 4×4×4 wavevectors, with the long-ranged forces of the Born charges. A mode's diffusivity sums its couplings to the others by the heat flux, and we gave that sum's delta function a Gaussian's standard deviation of 1.1 meV, which is four spacings of the lower half of the modes. The modes have Bose–Einstein statistics, and the structure is frozen at every temperature. Anharmonicity, the long free paths of sound waves, any electrons' heat and a film's interfaces are left out.", "known_error": "It usually reads low, and it failed its check on films. For about 55 bulk oxide glasses at room temperature, it gave a median 0.8 of the measured value, and 0.65 to 1.1 for eight in ten. About a quarter of those were measured as diffusivities, which we multiplied by our own heat capacities. For 19 oxide and nitride films the median was 0.8 too, but that range was 0.5 to 1.6, and it predicted the changes between one laboratory's films no better than assuming none. In–Zn and In–Ga–Zn oxides read 0.45 to 0.75, and no oxide of Hf or Zr could be checked. Other temperatures are nearly unchecked, and the cold values can be much lower still, as Si₃N₄'s was at 100 K.", "at_300_k_w_per_m_k": 0.833, "along_x_y_and_z_at_300_k_w_per_m_k": [0.839, 0.851, 0.808], "by_temperature_w_per_m_k": {"100 K": 0.44, "150 K": 0.596, "200 K": 0.704, "250 K": 0.78, "300 K": 0.833, "400 K": 0.898, "500 K": 0.934, "600 K": 0.955}}, "dielectric_response": {"method": "Perturbation theory in r²SCAN+rVV10 by our DFT code, on a shifted 2×2×2 mesh, with the ions' part from the harmonic modes at Γ. One soft mode can dominate that part in a cell.", "known_error": "These weren't themselves checked against measurements. In 356 oxide cells both constants were a median 2% above those of a method in VASP, whose static constant erred by about 25% against measured oxides. That one was 1.6 to 1.8 times too high for five of nine films with much La or Zr, and only 0.4 to 0.6 of the four highest measured constants, those of Nb₂O₅, SrTa₂O₆, LaLuO₃ and a bismuth borate.", "electronic_dielectric_constant": 4.15, "static_dielectric_constant": 14.9, "mean_born_charges_e": {"Ga": 3.14, "O": -2.06, "Sn": 4.08, "Zn": 2.22}}, "notes_on_the_results": {"remarks": ["1 of the 6 melts showed Bragg peaks at first, and ended amorphous only when cooled again, faster."]}, "run_times": ["r²SCAN+rVV10 relaxation, perturbation theory with a field and Allen–Feldman sums in our DFT code (103 atoms): 729 s on 16 vCPUs (AMD EPYC)."]}